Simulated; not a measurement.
{"formula": "MnCo4Al5", "space_group": "P4/mmm", "property": "surface energy and work function", "of": {"face": "(1 0 0)", "terminations": ["MnCo4, with 5 Al at 1.43 Å beneath it as cut", "5 Al, with MnCo4 at 1.43 Å beneath it as cut"]}, "method": {"name": "r²SCAN on a slab", "program": "dft", "known_error": "In our r²SCAN tests on four faces of Fe and Ni, work functions were 0.25 to 1.0 eV too low, and Fe's mean surface energy matched measurement; other magnets' are untested."}, "notes": ["The slab was started in the crystal's magnetic order, and no other was tried at the face.", "The surface stress is rough: in our test on one face of a metal, it went from 0.8 to 1.9 N/m with the mesh and the thickness.", "The moments are sizes, for each element's outermost atoms, however deep those lie. Each is within a sphere whose radius is about 0.4 of its atom's shortest bond, so a change in that bond at the face changes the value by that alone.", "The slab's two sides differ, so its energy and stress are their means, and any pair of numbers is in the order of the terminations.", "The slab is bare and stoichiometric. A learned potential (PET-OMat) chose its cut and starting positions, from which r²SCAN relaxed it, with its middle held. A reconstruction may have been missed, and no other thickness was tried.", "The remaining notes are on the crystal's structure and ground state.", "r²SCAN puts the magnetic metals Cr, Fe and Co too low in energy beside many of their compounds, so one that has been made can seem unstable, most of all where that element is among its competing phases.", "r²SCAN can give a metal moments that are too large, or that the real one lacks, and can choose the wrong order."], "structure": {"cell": {"a": 2.855, "c": 14.416}, "sites": [["Mn", "1a", 0, 0, 0], ["Co", "2g", 0, 0, 0.2081], ["Co", "2g", 0, 0, 0.403], ["Al", "1d", 0.5, 0.5, 0.5], ["Al", "2h", 0.5, 0.5, 0.1136], ["Al", "2h", 0.5, 0.5, 0.306]], "relaxed_in": "r²SCAN", "starting_structure": "a calculated one from the Alexandria database", "slab": {"atoms": 80, "thickness_A": 11.4, "surface_cell": {"a": 2.85, "b": 28.83, "gamma": 90.0}}}, "values": {"mean_surface_energy_J_per_m2": 2.58, "work_function_eV": [4.16, 3.6], "mean_tensile_surface_stress_averaged_over_directions_N_per_m": 2.2, "outer_atoms_move_out_from_slab_middle_A": [{"Mn": 0.2, "Co": 0.13}, {"Al": -0.05}], "moment_within_spheres_of_topmost_atoms_μB": [{"Mn": 4.03, "Co": 1.69}, {"Mn": 2.57, "Co": 0.89}], "their_moment_within_spheres_in_the_crystal_μB": [{"Mn": 2.74, "Co": 0.59}, {"Mn": 2.74, "Co": 0.59}]}, "ground_state": {"method": "r²SCAN", "program": "dft", "energy_above_hull_meV_per_atom": 10, "magnetic_order": "antiferromagnetic"}, "notes_on_the_results": {"notes": ["The cut breaks 38.9 Co–Al (2.43 to 2.46 Å), 12.1 Al–Al (2.85 Å), 9.7 Co–Co (2.85 Å), 9.7 Mn–Al (2.60 Å) and 2.4 Mn–Mn (2.85 Å) bonds per nm², for the two new faces together."]}, "run_times": {"this_property": ["The learned potential PET-OMat, first guess at the structure, which DFT may not use (20 atoms): 9 s on 4 vCPUs (AMD EPYC).", "The learned potential PET-OMat, screening and relaxations of candidate slabs, 5 runs: from 33 s (at most 96 atoms, 1 face) to 2.5 min (at most 142 atoms, 6 faces) on 16 vCPUs, summing to 5.7 min.", "r²SCAN relaxation in a fixed cell, 3 runs (spin-polarised, cell with vacuum): from 54 s (20 atoms, 169 k-points, 4 steps) to 5.4 min (80 atoms, 26 k-points, 6 steps) on 16 vCPUs (Intel Xeon), summing to 11 min.", "r²SCAN single point, 6 runs (spin-polarised): from 40 s (20 atoms, 1,083 k-points) to 11 min (80 atoms, 38 k-points, cell with vacuum) on 16 vCPUs (Intel Xeon), summing to 22 min.", "Together these used 10 vCPU-hours.", "These runs were for 3 cuts of its faces together."]}}